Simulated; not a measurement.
{"formula": "Y6Rh2Ag", "space_group": "Immm", "property": "Bader charges", "method": {"name": "r²SCAN, with Bader's analysis of the density", "program": "our DFT code", "known_error": "In our tests on over 100 crystals, our DFT code's and VASP's mean charges of an element differed by 0.01 e in the median, and by about 0.3 e at most, in perchlorates, where our DFT code's match a calculation with all the electrons."}, "notes": ["Sites are numbered by element in the order of the structure's list, and are given only where an element's atoms differ by 0.05 e or more.", "A Bader charge is not an oxidation state: in a salt it's usually smaller, and in an alloy it also counts how the atoms share the space.", "Our own script averages the atoms' charges, and gives any maximum of the density on a bond between two like atoms of a non-metal or metalloid to those atoms.", "Electrons between the atoms, as in an electride, count as an atom's unless the density has a maximum there."], "caution": "The crystal's structure or ground state is in some doubt; see the notes after the results.", "values": {"mean_charges_e": {"Y": 1.15, "Rh": -2.33, "Ag": -2.24}, "charges_of_unlike_sites_e": {"Y1": 0.88, "Y2": 1.27, "Y3": 1.31, "Rh1": -2.3, "Rh2": -2.36, "Ag1": -2.38, "Ag2": -2.09}, "mean_basin_volumes_Å3": {"Y": 21.5, "Rh": 31.6, "Ag": 39.5}}, "structure": {"cell": {"a": 9.362, "b": 9.666, "c": 10.236}, "sites": [["Y", "8l", 0, 0.305, 0.2368], ["Y", "8m", 0.1907, 0, 0.1712], ["Y", "8n", 0.283, 0.3217, 0], ["Rh", "4g", 0, 0.1657, 0], ["Rh", "4i", 0, 0, 0.3709], ["Ag", "2b", 0, 0.5, 0.5], ["Ag", "2d", 0.5, 0, 0.5]], "relaxed_in": "r²SCAN", "starting_structure": "a calculated one from the Alexandria database"}, "ground_state": {"method": "r²SCAN", "program": "our DFT code", "energy_above_hull_meV_per_atom": 29, "magnetic_order": "ferromagnetic", "kind_of_order_is_decided_in_this_method": false}, "notes_on_the_results": {"notes": ["The remaining notes are on the crystal's structure and ground state.", "The magnetic order is undecided, since the lowest states are too close to rank with confidence. DFT often gives a metal weak moments that the real one lacks, so this one's may not be real."]}, "run_times": {"this_property": ["Our DFT code, r²SCAN single point with Bader charges (18 atoms, 192 k-points, spin-polarised): 89 s on 16 vCPUs (AMD EPYC)."]}}